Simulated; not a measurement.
{"formula": "InN", "crystal": "InN", "space_group": "P6_3mc", "property": "how much a point defect lowers the lattice thermal conductivity", "of": {"defect": "Zn on In's site", "site": "2b (0.3333, 0.6667, -0.0022)", "charge": -1, "unpaired_electrons": 0, "guest's_distance_from_that_site_in_r²SCAN_Å": 0.01, "masses_amu": {"Zn": 65.4, "In": 114.8}, "1e20_per_cm3_as_percent_of_the_atoms": 0.16}, "series": ["Defects on In's site in InN, at a charge of −1, as scatterers of heat", "Zn on In's site in InN, at each charge, as a scatterer of heat", "Zn on In's site in different crystals, at a charge of −1, as a scatterer of heat"], "method": {"programs": "VASP 6.6.1 for the forces, phono3py 4.13 for three-phonon scattering and the Boltzmann equation, FourPhonon 1.3 for four-phonon scattering, and our own scripts for the sum over the three lowest branches, isotope scattering (by Tamura's formula), relaxations, force constants and T-matrix", "steps": ["The defect's spin and starting structure were taken from a separate search of ours in VASP, among several structures.", "It was relaxed in r²SCAN in supercells of 72 and 192 sites, and from r²SCAN's structure in HSE06 and in PBEsol in 72, each at that method's own lattice constants, in a uniform background charge. Since one k-point can distort a defect in the small supercell, r²SCAN relaxed it there with 3 symmetric ones, and the force that one alone then leaves was taken out of the other two methods' relaxations. Its distances and stretching constants are given for the large supercell in r²SCAN, and for the small one in the other two.", "In each of those, force constants were calculated for the guest and its first neighbours, and for any far-moved or spin-bearing atoms and their neighbours, by moves of ±0.02 Å, with symmetry used for equivalent atoms. In r²SCAN's small supercell that was done for the nearest 18 atoms, out to about the second neighbours, and every method takes the outer ones' part from there. HSE06 and PBEsol take the change from the small supercell to the large one from r²SCAN. Further out, to about 10 Å, the change in the force constants comes from the defect's strain and the pure crystal's third-order constants.", "Each phonon's rate of scattering is the T-matrix's, which holds to all orders for one defect in an endless crystal (after Mingo and others, 2010). It's averaged over the defect's orientations, multiplied by the concentration, and added to the phonon's other rates. A rate that is given for a frequency is a weighted mean over the phonons within about 12% of it, each scaled to it as the fourth power (or within about 20% and as the square, for the pure crystal's). So near a sharp resonance it can be far from the rate at that very frequency. Mass and bonds interfere, so their separate parts don't add up to the whole. A resonance here is a frequency at which one scattering channel's phase shift rises through an odd multiple of π/2, where that channel scatters as strongly as it can. It may be sharp or very broad, and is counted only if the shift goes on by at least 0.1π before it falls back. The shifts are found with the crystal's spectrum smoothed over about 0.2% of its highest frequency, so a resonance that needs a sharper feature of that spectrum, such as a flat band's edge, isn't counted. In 200 tests on coarser grids of frequencies and wavevectors, 96% gave the same result within 3%. In the others the lowest resonance moved by up to 60%, or was found on only one grid.", "The pure crystal was relaxed in each method, at 0 K and with no thermal expansion. HSE06's was relaxed in r²SCAN with the hybrid's change in the forces and stress added, as found in a supercell of 72 atoms.", "Its harmonic force constants come from moving each atom by ±0.02 Å, in r²SCAN in a supercell of 192 atoms. HSE06's and PBEsol's are those, plus the method's own difference from r²SCAN in 72 atoms. Each supercell has one k-point, away from Γ, and a cutoff of 420 eV. The dipoles' long-range part has VASP's Born charges in PBEsol, and the electronic permittivity in HSE06 from our DFT code. It's multiplied by 1.08 in HSE06 and 0.89 in PBEsol, as fitted to their distant force constants.", "Its third- and fourth-order constants were fitted to the forces in small, randomly shaken supercells, in r²SCAN and in PBEsol. HSE06 has no fit of its own. It takes r²SCAN's, with the third order multiplied by 1.02, the ratio of the two methods' cubic forces in one shaken supercell.", "The conductivity is the lattice's alone, with three-phonon, four-phonon and natural isotope scattering, and is a mean over directions unless one is named. Relaxation times were summed over a mesh of 10,625 wavevectors, except in the three lowest branches, which our own script summed over 6,000 distinct ones that crowd towards Γ. There the three- and four-phonon rates are interpolated, with the three-phonon ones near Γ calculated on meshes two and four times as fine. For longer waves than were calculated, both are taken to fall as the square of the frequency. What the full solution of the Boltzmann equation adds to the relaxation times' result was taken from a mesh of 2,025 wavevectors, and the tunnelling between branches was added."], "known_error": "This method missed our pass mark against measurements at 300 K. For 11 impurities that give few free carriers, r²SCAN's added thermal resistivity is typically off by a factor of 1.6, either way, where the mark was 1.5. The worst three are off by 2.5 to 3, and the conductivity itself typically by 22%. Of 21 pairs of their samples that differ clearly, 15 are in the right order. A twelfth impurity gave no result. It's much worse for dopants that give free carriers. For five in Si, 3C-SiC and GaN, the measured added resistivity is typically four times r²SCAN's, and can be far more, probably because the carriers' own scattering is left out. So these values aren't those of a crystal with that many free carriers. The change in the force constants is cut off beyond the nearest atoms, in every method alike. Against r²SCAN's own forces for a frozen sound wave, on ten dopants, that put the bonds' part of the scattering off by about 10% in the middle of the acoustic band, and by a typical factor of 1.5 (2.7 at worst) at the lowest frequencies tested, either way. Against published calculations of 12 defects, r²SCAN's added resistivity is within 40% for nine. For three shallow dopants it's about two to four times smaller than theirs, which we haven't explained."}, "results": {"r²SCAN": {"mean_conductivity_at_300_K_without_free_carriers_W_per_m_K": {"pure": 114, "1e17 per cm³": 114, "1e18 per cm³": 113, "1e19 per cm³": 109, "1e20 per cm³": 83.5, "1e21 per cm³": 37.9}, "defects_per_cm3_that_lower_it_by": {"a tenth": 2.6e+19, "half": 3.7e+20}, "with_1e20_defects_per_cm3": {"fall_at_300_K_percent": 27, "added_thermal_resistivity_at_300_K_m_K_per_kW": 3.2, "conductivity_at_300_K_with_part_of_the_scattering_W_per_m_K": {"the change of mass alone": 81.5, "the change of the bonds alone": 83.3}, "other_conductivities_W_per_m_K": {"across c, at 300 K": {"pure": 111, "with_defects": 81.9}, "along c, at 300 K": {"pure": 120, "with_defects": 86.8}, "at 200 K": {"pure": 196, "with_defects": 126}, "at 400 K": {"pure": 78.2, "with_defects": 62.0}, "at 600 K": {"pure": 46.4, "with_defects": 40.1}, "with boundaries that limit free paths to 20 nm, at 300 K": {"pure": 12.7, "with_defects": 11.2}, "with boundaries that limit free paths to 100 nm, at 300 K": {"pure": 35.3, "with_defects": 28.2}, "with boundaries that limit free paths to 1000 nm, at 300 K": {"pure": 80.0, "with_defects": 57.9}}, "below_which_half_of_the_heat_is_carried_by_relaxation_times_at_300_K": {"frequency_THz": {"pure": 2.7}, "free_path_nm": {"pure": 260}}, "mean_scattering_rates_of_phonons_at_300_K_per_ns": {"0.5 THz": {"by_the_defects": 0.0058, "by_their_mass_alone": 0.0037, "by_their_bonds_alone": 0.0021, "in_the_pure_crystal": 1.4}, "1 THz": {"by_the_defects": 0.1, "by_their_mass_alone": 0.058, "by_their_bonds_alone": 0.046, "in_the_pure_crystal": 3.0}, "1.5 THz": {"by_the_defects": 0.57, "by_their_mass_alone": 0.29, "by_their_bonds_alone": 0.3, "in_the_pure_crystal": 5.3}, "2 THz": {"by_the_defects": 2.1, "by_their_mass_alone": 0.98, "by_their_bonds_alone": 1.2, "in_the_pure_crystal": 11}, "3 THz": {"by_the_defects": 25, "by_their_mass_alone": 10, "by_their_bonds_alone": 14, "in_the_pure_crystal": 38}, "4 THz": {"by_the_defects": 24, "by_their_mass_alone": 25, "by_their_bonds_alone": 20, "in_the_pure_crystal": 25}}}, "lowest_resonance": "none up to 5.7 THz, below which over 90% of the pure crystal's heat is carried", "the_guest's_neighbours": [{"to": "4 N", "distance_Å": 2.08, "stretching_constant_eV_per_Å2": 3.2}], "In's_neighbours_in_the_pure_crystal": [{"to": "3 N", "distance_Å": 2.16, "stretching_constant_eV_per_Å2": 7.0}, {"to": "1 N", "distance_Å": 2.17, "stretching_constant_eV_per_Å2": 6.5}], "principal_stiffnesses_against_moving_that_atom_alone_eV_per_Å2": {"Zn": [7.8, 7.8, 8.1], "In in the pure crystal": [13.9, 14.7, 14.7]}}, "HSE06": {"mean_conductivity_at_300_K_without_free_carriers_W_per_m_K": {"pure": 128, "1e17 per cm³": 128, "1e18 per cm³": 127, "1e19 per cm³": 122, "1e20 per cm³": 93.8, "1e21 per cm³": 42.7}, "defects_per_cm3_that_lower_it_by": {"a tenth": 2.6e+19, "half": 3.7e+20}, "with_1e20_defects_per_cm3": {"fall_at_300_K_percent": 27, "added_thermal_resistivity_at_300_K_m_K_per_kW": 2.8, "conductivity_at_300_K_with_part_of_the_scattering_W_per_m_K": {"the change of mass alone": 89.5, "the change of the bonds alone": 90.1}, "other_conductivities_W_per_m_K": {"across c, at 300 K": {"pure": 126, "with_defects": 92.5}, "along c, at 300 K": {"pure": 132, "with_defects": 96.3}, "at 200 K": {"pure": 221, "with_defects": 142}, "at 400 K": {"pure": 87.6, "with_defects": 69.6}, "at 600 K": {"pure": 52.0, "with_defects": 45.0}, "with boundaries that limit free paths to 20 nm, at 300 K": {"pure": 13.3, "with_defects": 11.8}, "with boundaries that limit free paths to 100 nm, at 300 K": {"pure": 37.6, "with_defects": 30.1}, "with boundaries that limit free paths to 1000 nm, at 300 K": {"pure": 87.7, "with_defects": 63.4}}, "below_which_half_of_the_heat_is_carried_by_relaxation_times_at_300_K": {"frequency_THz": {"pure": 2.8}, "free_path_nm": {"pure": 280}}, "mean_scattering_rates_of_phonons_at_300_K_per_ns": {"0.5 THz": {"by_the_defects": 0.0052, "by_their_mass_alone": 0.0033, "by_their_bonds_alone": 0.0019, "in_the_pure_crystal": 1.1}, "1 THz": {"by_the_defects": 0.088, "by_their_mass_alone": 0.052, "by_their_bonds_alone": 0.04, "in_the_pure_crystal": 2.6}, "1.5 THz": {"by_the_defects": 0.47, "by_their_mass_alone": 0.26, "by_their_bonds_alone": 0.25, "in_the_pure_crystal": 4.8}, "2 THz": {"by_the_defects": 1.6, "by_their_mass_alone": 0.86, "by_their_bonds_alone": 1.0, "in_the_pure_crystal": 9.6}, "3 THz": {"by_the_defects": 23, "by_their_mass_alone": 9.0, "by_their_bonds_alone": 15, "in_the_pure_crystal": 38}, "4 THz": {"by_the_defects": 24, "by_their_mass_alone": 23, "by_their_bonds_alone": 21, "in_the_pure_crystal": 25}}}, "lowest_resonance": "none up to 5.9 THz, below which over 90% of the pure crystal's heat is carried", "the_guest's_neighbours": [{"to": "4 N", "distance_Å": 2.1, "stretching_constant_eV_per_Å2": 2.9}], "In's_neighbours_in_the_pure_crystal": [{"to": "4 N", "distance_Å": 2.16, "stretching_constant_eV_per_Å2": 6.9}], "principal_stiffnesses_against_moving_that_atom_alone_eV_per_Å2": {"Zn": [7.9, 7.9, 7.9], "In in the pure crystal": [14.2, 15.1, 15.1]}}, "PBEsol": {"mean_conductivity_at_300_K_without_free_carriers_W_per_m_K": {"pure": 109, "1e17 per cm³": 109, "1e18 per cm³": 108, "1e19 per cm³": 104, "1e20 per cm³": 80.0, "1e21 per cm³": 36.8}, "defects_per_cm3_that_lower_it_by": {"a tenth": 2.6e+19, "half": 3.8e+20}, "with_1e20_defects_per_cm3": {"fall_at_300_K_percent": 26, "added_thermal_resistivity_at_300_K_m_K_per_kW": 3.3, "conductivity_at_300_K_with_part_of_the_scattering_W_per_m_K": {"the change of mass alone": 78.7, "the change of the bonds alone": 82.1}, "other_conductivities_W_per_m_K": {"across c, at 300 K": {"pure": 106, "with_defects": 78.4}, "along c, at 300 K": {"pure": 115, "with_defects": 83.3}, "at 200 K": {"pure": 188, "with_defects": 122}, "at 400 K": {"pure": 74.4, "with_defects": 59.2}, "at 600 K": {"pure": 43.9, "with_defects": 38.0}, "with boundaries that limit free paths to 20 nm, at 300 K": {"pure": 12.3, "with_defects": 10.9}, "with boundaries that limit free paths to 100 nm, at 300 K": {"pure": 33.9, "with_defects": 27.2}, "with boundaries that limit free paths to 1000 nm, at 300 K": {"pure": 76.4, "with_defects": 55.5}}, "below_which_half_of_the_heat_is_carried_by_relaxation_times_at_300_K": {"frequency_THz": {"pure": 2.6}, "free_path_nm": {"pure": 280}}, "mean_scattering_rates_of_phonons_at_300_K_per_ns": {"0.5 THz": {"by_the_defects": 0.0061, "by_their_mass_alone": 0.0039, "by_their_bonds_alone": 0.0022, "in_the_pure_crystal": 1.4}, "1 THz": {"by_the_defects": 0.11, "by_their_mass_alone": 0.062, "by_their_bonds_alone": 0.048, "in_the_pure_crystal": 3.1}, "1.5 THz": {"by_the_defects": 0.6, "by_their_mass_alone": 0.31, "by_their_bonds_alone": 0.3, "in_the_pure_crystal": 5.5}, "2 THz": {"by_the_defects": 2.2, "by_their_mass_alone": 1.1, "by_their_bonds_alone": 1.2, "in_the_pure_crystal": 11}, "3 THz": {"by_the_defects": 24, "by_their_mass_alone": 11, "by_their_bonds_alone": 11, "in_the_pure_crystal": 37}, "4 THz": {"by_the_defects": 20, "by_their_mass_alone": 26, "by_their_bonds_alone": 18, "in_the_pure_crystal": 23}}}, "lowest_resonance": "none up to 5.5 THz, below which over 90% of the pure crystal's heat is carried", "the_guest's_neighbours": [{"to": "4 N", "distance_Å": 2.07, "stretching_constant_eV_per_Å2": 3.2}], "In's_neighbours_in_the_pure_crystal": [{"to": "4 N", "distance_Å": 2.16, "stretching_constant_eV_per_Å2": 6.8}], "principal_stiffnesses_against_moving_that_atom_alone_eV_per_Å2": {"Zn": [7.8, 7.8, 8.0], "In in the pure crystal": [13.5, 14.2, 14.2]}}}, "agreement": "At 300 K, 1e20 of these defects per cm³ lower the mean conductivity by 27% in r²SCAN, 27% in HSE06 and 26% in PBEsol. So the methods agree closely on the added resistivity, whose largest value is 1.16 times the smallest. Beside that of the In that it replaces, the guest's mean stiffness is 45% lower in r²SCAN, 47% lower in HSE06 and 44% lower in PBEsol. In every method the changes of mass and of the bonds scatter about equally. None of them has a resonance in the range that was searched.", "structure": {"host": {"cell_in_Å": {"r²SCAN": {"a": 3.552, "c": 5.729}, "HSE06": {"a": 3.541, "c": 5.712}, "PBEsol": {"a": 3.538, "c": 5.716}}, "sites_in_r²SCAN": [["In", "2b", 0.3333, 0.6667, -0.0022], ["N", "2b", 0.3333, 0.6667, 0.3772]], "starting_structure": "a measured one from the Crystallography Open Database"}, "the_guest's_place_in_r²SCAN_as_fractions_of_the_cell": [0.334, 0.667, 0.0], "nearby_atoms_in_r²SCAN_in_Å_from_the_guest_with_x_along_a_and_y_in_the_plane_of_a_and_b": [["Zn", 0.0, 0.0, 0.0], ["N", 0.0, 0.0, 2.08], ["N", 1.7, -0.98, -0.67], ["N", 0.0, 1.97, -0.67], ["N", -1.71, -0.98, -0.67], ["In", 0.0, 2.01, 2.81], ["In", 1.74, -1.01, 2.81], ["In", -1.75, -1.01, 2.81], ["In", 1.75, -1.01, -2.82], ["In", 0.0, 2.02, -2.82], ["In", -1.75, -1.01, -2.82], ["In", -1.75, 3.03, -0.02], ["In", 1.76, -3.03, -0.02], ["In", 3.5, -0.01, -0.02], ["In", 1.75, 3.04, -0.02], ["In", -3.5, -0.01, -0.02], ["In", -1.76, -3.03, -0.02], ["N", 0.0, 0.0, -3.59]]}, "notes": {"on all the methods": ["These values are for this defect alone, spread at random, with no clusters or precipitates. The higher concentrations may be far more than the crystal can dissolve.", "A charged defect comes with free carriers or with other defects that balance its charge, and their own scattering is left out, as is any heat that carriers conduct. For a shallow dopant, the free carriers can scatter more than the dopant does.", "The charge's pull on the ions is included only within the supercell. In 16 tests in r²SCAN, carrying it on to 11 Å by Coulomb's law typically raised the added resistivity by about 10% (from −4 to +21%), so it's probably a little low here, unless other charges screen that pull. The rates at the lowest frequencies typically rose by half, and at most nearly threefold, while some others fell. In 56 more tests it moved the lowest resonance by over 10% in about a tenth, and at most by a factor of two.", "Spin–orbit coupling is left out.", "In r²SCAN, the added resistivity at 1e20 per cm³ changes by 1.6% without the finest mesh of wavevectors, by relaxation times, and by 13% if the second neighbours' own force constants come from the strain alone.", "The pure crystal's band gap closes, or nearly so, at Γ in PBEsol. The supercells' k-points avoid Γ, and have a gap.", "The pure crystal's own force constants and scattering rates were calculated once beforehand, in 780 core-hours, which the runs below leave out.", "VASP prints its BRMIX warning once in a charged cell's first, rough run, since that starts from neutral atoms' density. That one is harmless."]}, "run_times": ["r²SCAN relaxation in VASP, 3 runs (72 to 192 atoms): 282 to 6,784 s each on 32 vCPUs (AMD EPYC, Intel Xeon).", "r²SCAN relaxation in VASP (72 atoms): 564 s on 16 vCPUs (Intel Xeon).", "r²SCAN force constants in VASP, 3 runs (72 atoms): 1,186 to 2,250 s each on 16 vCPUs (AMD EPYC, Intel Xeon).", "the change in the force constants, and the supercell's stability, 4 runs: 1 to 2 s each on 4 vCPUs (AMD EPYC, Intel Xeon).", "r²SCAN force constants in VASP, 3 runs (192 atoms): 3,533 to 4,310 s each on 32 vCPUs (AMD EPYC, Intel Xeon).", "the T-matrix, and the Boltzmann equation in phono3py, 3 runs: 166 to 223 s each on 16 vCPUs (AMD EPYC, Intel Xeon).", "the scattering's phase shifts, for any resonances, 3 runs: 69 to 87 s each on 16 vCPUs (Intel Xeon).", "HSE06 relaxation in VASP (72 atoms): 834 s on 32 vCPUs (AMD EPYC).", "HSE06 force constants in VASP, 3 runs (72 atoms): 1,511 to 1,536 s each on 32 vCPUs (AMD EPYC, Intel Xeon).", "PBEsol relaxation in VASP (72 atoms): 193 s on 16 vCPUs (AMD EPYC).", "PBEsol force constants in VASP (72 atoms): 959 s on 16 vCPUs (Intel Xeon)."]}